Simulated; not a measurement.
{"formula": "Cu3TiO4", "space_group": "Pnnm", "property": "magnetic ordering temperature, exchange couplings and magnons", "method": {"name": "r²SCAN+U (U = 3 eV on Cu and 1.4 eV on Ti) fit to collinear orders' energies, with a classical Monte Carlo", "program": "The DFT code and UppASD 6.0.2", "known_error": "Our tests had too few crystals with such spins to give its error."}, "notes": ["These values belong to the calculated collinear order, which may well not be the real one, and another order would have others.", "The couplings are from the energies of collinear orders, with the relaxed crystal held. 16 runs were made, in cells of up to 48 atoms. The k-meshes have 48 to 144 points.", "Without a U, this fit gave KCuF₃ five times its measured temperature, so with spins on Cu its temperatures may be far too high.", "The model leaves out anisotropy, which can hold a collinear order against a small gain.", "The Curie–Weiss temperature is much rougher than an ordering temperature, and can have the wrong sign where couplings compete.", "A coupling's neighbours are the number of such pairs that an atom of its first site has, on average.", "With the same couplings, quantum spins S would have mean-field and Curie–Weiss temperatures (S + 1)/S times as large as these classical ones.", "With a U the couplings and magnons may still be too strong. Classical spins order too low, which can hide that in the temperature.", "An element's sites are numbered as they come in the structure.", "The remaining notes are on the crystal's structure and ground state.", "In our tests on ten oxides and oxychlorides of divalent Cu, the gap in r²SCAN with a U missed measured ones by 0.4 eV on average, and was from 1.0 too narrow to 0.4 too wide.", "r²SCAN+U can choose the wrong magnetic order, or give one to a crystal that really has none."], "caution": "Some of these results are doubtful; see the notes after them.", "structure": {"cell": {"a": 5.652, "b": 11.27, "c": 2.945}, "sites": [["Cu", "2a", 0, 0, 0], ["Cu", "4g", 0.3596, 0.2631, 0], ["Ti", "2c", 0, 0.5, 0], ["O", "4g", 0.3219, 0.4257, 0], ["O", "4g", 0.399, 0.1014, 0]], "relaxed_in": "r²SCAN+U (U = 3 eV on Cu and 1.4 eV on Ti)", "starting_structure": "a calculated one from the Materials Project"}, "values": {"neel_temperature_K": 2.4, "mean_field_temperature_K": 16, "curie_weiss_temperature_K": 0.063, "model_keeps_the_order": false, "magnon_bandwidth_meV": null, "mean_spins_with_what_they_induce_μB": {"Cu1": 1.0}, "chief_couplings": [{"pair": "Cu1–Cu1", "distance_Å": 2.94, "neighbours": 2, "spins": "parallel", "J_meV": 1.83}, {"pair": "Cu1–Cu1", "distance_Å": 5.65, "neighbours": 2, "spins": "opposed", "J_meV": -0.1}, {"pair": "Cu1–Cu1", "distance_Å": 5.89, "neighbours": 2, "spins": "parallel", "J_meV": -0.77}, {"pair": "Cu1–Cu1", "distance_Å": 6.37, "neighbours": 4, "spins": "opposed", "J_meV": -0.47}, {"pair": "Cu1–Cu1", "distance_Å": 6.47, "neighbours": 8, "spins": "half opposed", "J_meV": 0.0}]}, "ground_state": {"method": "r²SCAN+U", "program": "dft", "energy_above_hull_meV_per_atom": 20, "magnetic_order": "antiferromagnetic"}, "notes_on_the_results": {"notes": ["They are fitted to E = −Σ J e·e over pairs of unit vectors, so a positive J favours parallel spins. There are 5 couplings, out to 6.5 Å, which take in those of longer bonds. The fit misses the energies by 0.00 meV per spin, where those energies span 5.5 meV per spin.", "All of one atom's couplings add up to: Cu1 +4.19 meV. In such a sum each counts as positive where it favours this order. In the model, parallel spins lie 2.1 meV per spin above this order, with the structure held.", "Cooled in UppASD, the model ends in a spiral or canted state, 0.01 meV per spin below this order. That gain is 0.7% of the cooled state's energy. In that state the Cu1–Cu1 pairs at 2.94 Å that are parallel in this order have a mean cosine of +0.90, and the Cu1–Cu1 pairs at 5.89 Å that are parallel in this order have a mean cosine of +0.62.", "In a classical Monte Carlo (UppASD) the cooled state orders at 2.4 K, against 16 K in mean field. That state isn't the collinear order that was calculated, but is nearly level with it and has no net moment either, so its temperatures are taken for the crystal's. In one direction its order has next to no stiffness, since its layers or chains are hardly coupled or since couplings cancel, and a lone layer or chain of such spins never quite orders. So the Monte Carlo's figure is only an estimate: the temperature at which the order spreads across the finite sample that was simulated, or across one of its layers. Whether and where the real crystal orders would depend on its anisotropy and on quantum fluctuations, which are left out.", "The remaining notes are on the crystal's structure and ground state.", "The crystal's relaxation began in space group P2_1/c with 16 atoms in the primitive cell, and ended within 0.03 Å of the higher symmetry of space group Pnnm."]}, "run_times": {"this_property": ["r²SCAN+U single point, 16 runs (spin-polarised): from 21 s (16 atoms, 144 k-points) to 6.9 min (48 atoms, 48 k-points) on 16 vCPUs (Intel Xeon), summing to 48 min.", "UppASD, classical Heisenberg Monte Carlo temperature scan with the model's ground state, 2 runs (4 spins and 36 couplings per cell, supercells of some thousands of spins): 1.9 to 14 min each on 16 vCPUs (AMD EPYC).", "Together these used 17 vCPU-hours."]}}